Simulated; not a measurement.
{"material": "amorphous La₆₁Hf₂₀Al₁₉ oxide", "family": "amorphous high-κ oxides", "design": {"base": "La", "second": "Hf", "second_percent": 20, "third": "Al", "third_percent": 19, "fourth": null, "fourth_percent": 0, "nitrogen": 0}, "nominal_atomic_percent": {"Al": 7.31, "Hf": 7.69, "La": 23.46, "O": 61.54}, "method": "One cell of this glass, which learned potentials quenched from the melt and DFT then relaxed. One cell's values scatter about the glass's. Springs kept the hot anions from pairing. So fast a quench leaves more disorder than a real glass has, and the composition may really crystallise or unmix. VASP then calculated the cells in r²SCAN+rVV10 at one k-point, without spin. A cell counts as relaxed if no force is over 0.15 eV/Å. A learned potential proposes how the ions follow a strain or a field, and directions in which it slides are pinned. That can leave one cell's modulus a fifth too high. The moduli are Voigt's averages, an upper bound. Neighbours are counted within 1.32 times the cation's usual distance to its three nearest anions, and their means are over the cations. The mean bond length averages each kind of bond's median. The formation energy is from the elements' crystals and molecules, whose runs had their own cutoff and k-meshes, with no correction. The electrons' responses are plain r²SCAN's. The spectrum is of independent electrons on a finer mesh, with the empty bands raised by HSE06's shift. Tauc's line is fitted where α is 30,000 to 200,000 per cm, and no gap is given where it ends well below the cells' lowest transitions. The index is at 633 nm, from ε∞ in a finite field, with that spectrum's dispersion.", "check_against_measurements": {"summary": "Against measurements on dense films and bulk glasses of oxides and oxynitrides, this method's mean error, and its root-mean-square error in a change, were: density 1% low and 5% (45 cases); Young's modulus 18% low and 21% (29 cases); index 1% high and 3% (34 cases); dielectric constant κ 3% low and 37% (76 cases); Tauc gap 13% low and 23% (31 cases, and 1 with no value). Over amorphous materials of all sorts, they were 1% high and 2% for 50 bond lengths, and 1% high and 13% for 53 coordination numbers. No formation energy or thermal conductivity was compared.", "properties": {"density": {"bar": "met", "least_change_taken_as_resolved": "12%"}, "Young's modulus": {"bar": "missed, with an error in a change of 21% (23% among films), against a bar of 11% and 64% for predicting no change", "least_change_taken_as_resolved": "26%"}, "refractive index": {"bar": "missed, with an error in a change of 4.1% among films, against a bar of 3.5% and 19% for predicting no change", "least_change_taken_as_resolved": "7%"}, "dielectric constant κ": {"bar": "missed, with an error in a change of 37% (45% among films), against a bar of 15% and 90% for predicting no change", "least_change_taken_as_resolved": "57%"}, "Tauc gap": {"bar": "missed, with an error in a change of 23%, against a bar of 9% and 39% for predicting no change", "least_change_taken_as_resolved": "26%"}, "mean bond length": {"bar": "missed, with an error in a change of 2.7% among films, against a bar of 2% and 22% for predicting no change", "least_change_taken_as_resolved": "4%"}, "mean coordination number": {"bar": "missed, with an error in a change of 13% (15% among films), against a bar of 10% and 69% for predicting no change", "least_change_taken_as_resolved": "17%"}}}, "known_limit": "In the comparison with measurements, five of nine films with much La or Zr had a calculated κ of 1.6 to 1.8 times the measured one, though two of LaLuO₃ had a third too little. So a rise in κ that comes from adding either may not be real.", "atoms_in_the_cell": {"Al": 7, "Hf": 7, "La": 23, "O": 59}, "density_g_per_cm3": 6.42, "youngs_modulus_gpa": 91.875, "mean_coordination": 6.243, "mean_bond_length_angstrom": 2.314, "formation_energy_ev_per_atom": -3.668, "bulk_modulus_gpa": 102.518, "shear_modulus_gpa": 34.012, "failures": [], "structure_from_the_learned_potential": {"cubic_cell_side_angstrom": 11.316, "positions_angstrom": {"Al": [[9.511, 1.182, 9.103], [5.069, 2.747, 5.592], [1.449, 6.443, 10.334], [0.8, 4.974, 1.102], [5.506, 3.408, 2.593], [3.233, 4.99, 8.018], [2.667, 0.468, 5.351]], "Hf": [[7.093, 0.563, 3.251], [5.757, 10.785, 5.691], [7.066, 5.38, 0.169], [1.029, 8.801, 0.498], [9.226, 10.712, 0.272], [10.336, 4.391, 5.049], [9.977, 4.154, 9.091]], "La": [[9.505, 7.303, 10.229], [2.181, 3.078, 3.315], [6.786, 8.612, 1.539], [8.162, 1.834, 6.233], [7.315, 5.535, 3.975], [6.254, 2.015, 9.257], [9.275, 3.104, 1.643], [0.137, 10.191, 7.98], [10.32, 7.21, 2.712], [3.701, 3.305, 11.12], [1.388, 2.494, 7.451], [3.314, 6.564, 2.182], [8.719, 8.691, 5.56], [10.749, 0.395, 3.848], [7.282, 9.737, 8.685], [4.682, 7.614, 6.357], [4.629, 7.141, 10.052], [3.946, 11.23, 1.796], [3.571, 10.506, 9.698], [1.775, 9.014, 4.595], [0.486, 6.424, 7.331], [0.82, 1.28, 11.171], [7.068, 5.186, 7.717]], "O": [[3.384, 2.092, 5.532], [10.357, 0.772, 1.423], [0.078, 2.763, 4.388], [1.092, 0.373, 6.123], [9.566, 4.88, 3.164], [0.179, 5.359, 9.572], [0.513, 8.142, 9.859], [5.84, 4.066, 10.418], [2.618, 7.621, 11.31], [0.072, 6.521, 0.611], [6.07, 1.402, 5.0], [8.685, 1.798, 3.594], [4.786, 5.81, 7.849], [6.987, 6.601, 9.818], [9.607, 0.434, 7.507], [1.333, 8.505, 6.751], [8.121, 0.648, 10.165], [6.964, 4.162, 1.92], [8.836, 4.406, 10.817], [1.392, 8.235, 2.408], [2.219, 5.103, 0.064], [6.729, 6.553, 5.932], [10.373, 9.14, 0.934], [9.257, 5.837, 8.245], [2.598, 1.856, 1.374], [10.911, 2.329, 9.381], [2.177, 0.144, 3.675], [8.05, 9.204, 10.842], [4.028, 4.152, 2.045], [8.357, 6.748, 1.0], [4.88, 9.544, 0.437], [5.939, 3.11, 7.066], [10.514, 11.129, 10.05], [3.643, 7.547, 4.271], [1.791, 0.443, 8.945], [10.694, 6.367, 5.176], [8.471, 2.748, 8.481], [5.618, 10.437, 3.569], [7.868, 10.798, 1.795], [8.118, 7.734, 3.539], [3.138, 3.426, 8.814], [5.397, 3.896, 4.298], [1.397, 5.197, 2.752], [0.134, 3.386, 1.045], [2.009, 10.51, 0.321], [8.433, 4.159, 5.583], [3.768, 10.487, 5.857], [7.947, 10.928, 4.956], [2.153, 4.81, 6.655], [6.345, 0.297, 7.514], [2.538, 6.368, 8.912], [10.83, 3.939, 7.045], [9.281, 8.788, 7.958], [5.677, 1.694, 2.241], [6.513, 9.118, 6.392], [10.684, 9.476, 4.328], [5.52, 6.564, 0.988], [4.948, 8.868, 8.629], [4.545, 1.022, 10.54]]}}, "structure_relaxed_by_dft": {"cubic_cell_side_angstrom": 11.299, "positions_angstrom": {"Al": [[9.51, 1.193, 9.068], [5.052, 2.738, 5.588], [1.443, 6.431, 10.335], [0.782, 4.967, 1.119], [5.498, 3.401, 2.598], [3.208, 4.969, 8.009], [2.694, 0.466, 5.312]], "Hf": [[7.06, 0.55, 3.254], [5.779, 10.736, 5.697], [7.069, 5.371, 0.18], [1.034, 8.793, 0.486], [9.215, 10.711, 0.264], [10.339, 4.416, 5.036], [9.961, 4.154, 9.075]], "La": [[9.493, 7.294, 10.222], [2.175, 3.058, 3.28], [6.778, 8.615, 1.548], [8.14, 1.849, 6.206], [7.314, 5.53, 3.943], [6.266, 2.004, 9.258], [9.269, 3.078, 1.653], [0.136, 10.186, 7.941], [10.304, 7.232, 2.704], [3.695, 3.312, 11.091], [1.351, 2.473, 7.384], [3.29, 6.546, 2.191], [8.716, 8.635, 5.58], [10.737, 0.399, 3.875], [7.243, 9.684, 8.7], [4.643, 7.576, 6.361], [4.621, 7.117, 10.067], [3.958, 11.209, 1.742], [3.578, 10.52, 9.627], [1.781, 9.016, 4.596], [0.478, 6.435, 7.344], [0.82, 1.271, 11.135], [7.051, 5.168, 7.697]], "O": [[3.356, 2.11, 5.522], [10.355, 0.772, 1.418], [0.096, 2.758, 4.435], [1.102, 0.336, 6.055], [9.577, 4.874, 3.146], [0.174, 5.356, 9.576], [0.522, 8.121, 9.832], [5.832, 4.075, 10.401], [2.612, 7.6, 0.008], [0.087, 6.525, 0.612], [6.026, 1.378, 5.0], [8.664, 1.783, 3.621], [4.768, 5.773, 7.855], [6.98, 6.603, 9.816], [9.652, 0.5, 7.442], [1.37, 8.49, 6.764], [8.128, 0.672, 10.147], [6.96, 4.129, 1.908], [8.821, 4.397, 10.807], [1.395, 8.26, 2.404], [2.21, 5.098, 0.095], [6.69, 6.512, 5.895], [10.36, 9.134, 0.919], [9.239, 5.846, 8.239], [2.599, 1.855, 1.342], [10.897, 2.342, 9.368], [2.223, 0.141, 3.636], [8.039, 9.193, 10.834], [4.019, 4.145, 2.051], [8.352, 6.735, 1.02], [4.876, 9.491, 0.393], [5.937, 3.079, 7.061], [10.49, 11.116, 10.001], [3.625, 7.543, 4.269], [1.78, 0.459, 8.885], [10.657, 6.399, 5.178], [8.461, 2.752, 8.46], [5.629, 10.379, 3.532], [7.838, 10.829, 1.756], [8.104, 7.735, 3.542], [3.072, 3.403, 8.797], [5.403, 3.885, 4.3], [1.362, 5.193, 2.778], [0.141, 3.37, 1.052], [2.018, 10.496, 0.272], [8.434, 4.166, 5.56], [3.78, 10.47, 5.845], [7.893, 10.899, 4.978], [2.137, 4.847, 6.636], [6.291, 0.261, 7.542], [2.541, 6.344, 8.925], [10.799, 3.957, 7.04], [9.281, 8.796, 7.953], [5.651, 1.687, 2.26], [6.511, 9.06, 6.417], [10.663, 9.468, 4.355], [5.522, 6.541, 1.029], [4.905, 8.833, 8.616], [4.548, 1.028, 10.544]]}}, "run_times": ["melt and quench on the learned potential PET-MAD-S 1.6 (with VASP's single points, to correct its pressure), 6 runs (96 to 101 atoms): 3,676 to 7,385 s each on 4 vCPUs (AMD EPYC, Intel Xeon).", "r²SCAN+rVV10 relaxation in VASP, 6 runs (96 to 101 atoms): 611 to 2,107 s each on 16 vCPUs (AMD EPYC, Intel Xeon).", "r²SCAN response to a field in VASP, 4 runs (99 to 101 atoms): 2,845 to 3,979 s each on 16 vCPUs (AMD EPYC).", "r²SCAN+rVV10 force constants in VASP, 4 runs (99 to 101 atoms): 708 to 1,812 s each on 16 vCPUs (AMD EPYC, Intel Xeon).", "r²SCAN+rVV10 elastic constants in VASP, 6 runs (96 to 101 atoms): 1,359 to 4,608 s each on 16 vCPUs (AMD EPYC, Intel Xeon).", "HSE06 levels in VASP, 4 runs (99 to 101 atoms): 327 to 755 s each on 16 vCPUs (AMD EPYC, Intel Xeon).", "r²SCAN optical spectrum in VASP, 4 runs (99 to 101 atoms): 1,370 to 1,647 s each on 16 vCPUs (AMD EPYC)."]}